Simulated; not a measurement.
{"material": "PtCoO₂ on 4H-SiC(0001)", "family": "contacts to silicon carbide", "design": {"semiconductor": "4H-SiC", "face": "(0001)", "contact": "PtCoO2"}, "name": "PtCoO₂ on 4H-SiC(0001)", "semiconductor": "4H-SiC", "semiconductor_face": "(0001)", "contact": "PtCoO2", "contact_structure": "delafossite", "contact_space_group": "R-3m", "spin": "none, so any magnetic order is left out", "terminating_element": null, "segregated_element": null, "method": "Periodic cells of alternating semiconductor and contact, each with two interfaces and its own orientation of the contact, which takes the strain. The learned potential PET-MAD chose each cell's endings and arrangement. Our DFT code then relaxed all but the semiconductor's middle in r²SCAN (PAW, 480 eV). A barrier joins r²SCAN's Fermi level to the bulk's HSE06 band edges through the electrostatic potential in that middle, with spin–orbit coupling in the valence edge. It is the named face's, and the interface energy is the mean of that face's and the opposite one's. The interface energy is against the bulk semiconductor and the strained contact, whose strain energy is the learned potential's, at the chemical potentials given, which are in the middle of any range that is left free, and against the pure element for any added atoms. That with no reservoir has each cell at the potentials that favour it least, of those that the two crystals allow. A relaxation has settled once its forces are under 0.12 eV/Å and the next step promises under 0.03 eV, or once they are under 0.35 eV/Å and two steps have gained under 0.03 eV.", "check_against_measurements": {"summary": "This method failed its comparison with measurements on such contacts. Against 8 published barriers of cleanly laid or reacted contacts on bare 6H-SiC, it was 0.39 eV off (root mean square), and 0.18 eV too high on average. Seven more, on oxygen-covered 3C-SiC, were 0.71 eV too low. Over all 15, the difference between two contacts was 0.51 eV off, which is worse than the 0.41 eV of predicting none, and had the right sign in only 12 of 23 pairs that differ by 0.2 eV or more. Most compounds, and interface energies, are unchecked. The calculated gaps are 0.11 to 0.14 eV under the measured ones in Hara's thesis (Kyoto University). So these values are this method's, and aren't known to be a real contact's.", "properties": {}}, "notes": ["on this polar face the barrier is rough, as the potential's slope in the semiconductor's middle is followed in a straight line to the face", "every interface is clean and at 0 K; the search lets the outer 3 to 4 Å of each crystal mix, which for a reactive metal can take up most or all of the contact, as that may be only 11 Å thick", "the search is short and can miss the lowest arrangement, and the barriers have no image lowering or band bending", "the k-mesh is shifted to leave out the zone's centre, so states at a band's very edge aren't sampled; a negative barrier means that the Fermi level lies in the band, and its size is rough", "VASP supplied the band edges' small steps from the k-mesh to the true extrema, and the spin–orbit shift", "the search could add or remove outer atoms, so the element that meets the contact needn't be the one that usually ends this face"], "caution": "Some of these results are doubtful; see the notes after them.", "electron_barrier_eV": 2.22, "hole_barrier_eV": 0.92, "hse06_band_gap_eV": 3.14, "interface_energy_J_per_m2": -4.47, "interface_energy_with_no_reservoir_J_per_m2": -1.66, "values_are": "means over the cells", "cells_without_a_result": 0, "barrier_standard_error_eV": 0.27, "barrier_standard_error_is": "from the 0.27 eV by which such a contact's cells usually scatter", "chemical_potentials_against_the_elements_eV": {"Si": -0.36, "C": -0.36, "Pt": -1.44, "Co": -1.44, "O": -0.72}, "cells": [{"contact_face": "(0001)", "contact_strains_percent": [-5.6, -5.6], "area_angstrom2": 24.6, "formula": "C24Co12O25Pt8Si28", "electron_barrier_eV": 2.22, "hole_barrier_eV": 0.92, "interface_energy_J_per_m2": -4.47, "rough_electron_barrier_at_the_opposite_face_eV": 2.43, "k_mesh": [6, 6, 1], "largest_force_eV_per_angstrom": 0.106, "relaxation_settled": true, "thickest_mixed_layer_angstrom": 2.4, "contact_atoms": 45, "contact_atoms_over_3.6_angstrom_from_the_semiconductors": 27, "structure_from_the_learned_potential": {"lattice_angstrom": [[0.0, 5.327, 0.0], [-4.614, -2.664, 0.0], [-1.748, -1.767, 41.967]], "species": ["Co", "Co", "Co", "Co", "O", "O", "O", "O", "O", "Si", "O", "Si", "O", "O", "Si", "O", "C", "C", "C", "Si", "Si", "Si", "C", "C", "C", "Si", "Si", "Si", "C", "C", "C", "Si", "Si", "Si", "C", "C", "C", "Si", "Si", "Si", "C", "C", "C", "Si", "Si", "Si", "C", "C", "C", "Si", "Si", "Si", "C", "C", "C", "Si", "Si", "Si", "C", "C", "C", "Si", "Si", "Si", "O", "O", "O", "Si", "O", "Co", "O", "Co", "O", "O", "O", "Co", "Co", "Pt", "Pt", "Pt", "Pt", "O", "O", "O", "O", "Co", "Co", "Co", "Co", "O", "O", "O", "O", "Pt", "Pt", "Pt", "Pt"], "cartesian_positions_angstrom": [[-1.693, 1.618, -14.95], [-3.89, 2.883, -14.955], [-1.62, 4.289, -14.911], [-4.031, 0.102, -14.568], [-2.391, 2.948, -13.981], [-2.342, 0.302, -13.963], [-0.097, 4.328, -13.971], [-4.477, -0.704, -12.88], [-3.332, 1.5, -11.638], [-4.134, 0.08, -11.564], [-3.041, -1.123, -10.68], [-3.683, 2.621, -10.521], [-0.752, 2.996, -10.517], [-0.671, 0.206, -10.467], [-1.492, 4.285, -9.816], [-3.02, 1.909, -9.25], [-1.56, 4.405, -7.976], [-3.083, 1.804, -7.794], [-4.602, -0.905, -7.755], [-1.489, 0.893, -7.293], [-0.015, 3.487, -7.275], [-3.114, -1.735, -7.215], [-1.552, 0.868, -5.361], [-3.054, -1.776, -5.321], [-4.62, 0.907, -5.353], [-4.619, -0.888, -4.757], [-1.533, 4.443, -4.723], [-3.074, 1.771, -4.733], [-4.614, -0.888, -2.836], [-1.538, 4.44, -2.836], [-3.076, 1.776, -2.836], [-3.076, 0.0, -2.205], [0.0, 0.0, -2.205], [-1.538, 2.664, -2.205], [-3.076, 0.0, -0.312], [0.0, 0.0, -0.312], [-1.538, 2.664, -0.312], [-4.614, -0.888, 0.312], [-1.538, 4.44, 0.312], [-3.076, 1.776, 0.312], [-4.614, -0.888, 2.199], [-1.538, 4.44, 2.199], [-3.076, 1.776, 2.199], [-1.538, 0.888, 2.83], [-3.076, -1.776, 2.83], [-4.614, 0.888, 2.83], [-1.537, 0.891, 4.728], [-3.074, -1.776, 4.728], [-4.614, 0.888, 4.728], [-4.61, -0.889, 5.349], [-1.537, 4.444, 5.349], [-3.079, 1.775, 5.349], [-4.606, -0.889, 7.241], [-3.082, 1.774, 7.242], [-1.537, -0.879, 7.241], [-1.536, 2.665, 7.846], [-4.614, 2.667, 7.884], [-3.075, 0.001, 7.885], [-1.535, 2.668, 9.699], [-4.614, 2.669, 9.804], [-3.076, 0.003, 9.805], [-3.053, 1.794, 10.381], [-1.536, 4.418, 10.386], [-0.019, 1.792, 10.389], [-2.863, 1.913, 12.009], [-1.539, 4.193, 12.018], [-0.213, 1.904, 12.025], [-1.539, 2.665, 12.637], [-1.573, 2.616, 14.231], [-2.912, 3.266, 15.415], [-3.972, 1.464, 15.221], [-0.274, 2.514, 15.693], [-2.038, -0.446, 15.476], [-4.267, -1.63, 16.611], [-1.865, 2.285, 16.662], [-0.555, 4.704, 16.505], [-2.909, 0.722, 16.532], [-1.828, -0.156, 18.628], [-4.131, -1.488, 18.69], [-1.822, 2.505, 18.699], [-4.134, 1.185, 18.652], [-1.828, -0.153, 20.789], [-4.126, -1.472, 20.718], [-1.821, 2.526, 20.72], [-4.135, 1.18, 20.785], [-1.056, 1.184, 21.774], [-3.363, -0.147, 21.797], [-1.056, 3.848, 21.799], [-3.361, 2.519, 21.776], [-4.908, -0.161, 22.822], [-2.587, 1.192, 22.804], [-4.898, -2.8, 22.804], [-2.596, -1.482, 22.809], [-2.589, -1.459, 24.963], [-4.903, -2.783, 24.992], [-2.576, 1.203, 24.995], [-4.885, -0.111, 24.928]]}, "structure_relaxed_in_r2scan": {"lattice_angstrom": [[0.0, 5.327, 0.0], [-4.614, -2.664, 0.0], [-1.967, -2.193, 41.596]], "species": ["Co", "Co", "Co", "Co", "O", "O", "O", "O", "O", "Si", "O", "Si", "O", "O", "Si", "O", "C", "C", "C", "Si", "Si", "Si", "C", "C", "C", "Si", "Si", "Si", "C", "C", "C", "Si", "Si", "Si", "C", "C", "C", "Si", "Si", "Si", "C", "C", "C", "Si", "Si", "Si", "C", "C", "C", "Si", "Si", "Si", "C", "C", "C", "Si", "Si", "Si", "C", "C", "C", "Si", "Si", "Si", "O", "O", "O", "Si", "O", "Co", "O", "Co", "O", "O", "O", "Co", "Co", "Pt", "Pt", "Pt", "Pt", "O", "O", "O", "O", "Co", "Co", "Co", "Co", "O", "O", "O", "O", "Pt", "Pt", "Pt", "Pt"], "cartesian_positions_angstrom": [[-1.352, 2.058, -14.447], [-3.69, 3.414, -14.457], [-1.386, 4.705, -14.53], [-3.693, 0.707, -14.484], [-2.147, 3.386, -13.537], [-2.134, 0.7, -13.59], [0.136, 4.725, -13.589], [-4.428, -0.57, -13.12], [-3.32, 1.312, -11.507], [-4.175, -0.043, -11.593], [-3.149, -1.26, -10.78], [-3.756, 2.49, -10.5], [-0.861, 2.847, -10.642], [-0.74, 0.047, -10.528], [-1.561, 4.133, -9.845], [-3.024, 1.932, -9.209], [-1.592, 4.341, -8.009], [-3.107, 1.759, -7.763], [-4.622, -0.951, -7.796], [-1.514, 0.839, -7.294], [-0.042, 3.443, -7.268], [-3.134, -1.781, -7.193], [-1.559, 0.845, -5.368], [-3.07, -1.79, -5.317], [-4.637, 0.881, -5.359], [-4.63, -0.906, -4.74], [-1.546, 4.424, -4.713], [-3.086, 1.753, -4.731], [-4.614, -0.888, -2.836], [-1.538, 4.44, -2.836], [-3.076, 1.776, -2.836], [-3.076, 0.0, -2.205], [0.0, 0.0, -2.205], [-1.538, 2.664, -2.205], [-3.076, 0.0, -0.312], [0.0, 0.0, -0.312], [-1.538, 2.664, -0.312], [-4.614, -0.888, 0.312], [-1.538, 4.44, 0.312], [-3.076, 1.776, 0.312], [-4.614, -0.888, 2.199], [-1.538, 4.44, 2.199], [-3.076, 1.776, 2.199], [-1.538, 0.888, 2.83], [-3.076, -1.776, 2.83], [-4.614, 0.888, 2.83], [-1.539, 0.893, 4.725], [-3.075, -1.774, 4.725], [-4.616, 0.89, 4.725], [-4.61, -0.887, 5.347], [-1.539, 4.447, 5.348], [-3.08, 1.777, 5.348], [-4.609, -0.886, 7.236], [-3.083, 1.778, 7.237], [-1.54, -0.876, 7.237], [-1.538, 2.669, 7.841], [-4.616, 2.67, 7.88], [-3.078, 0.005, 7.88], [-1.538, 2.671, 9.695], [-4.617, 2.673, 9.8], [-3.079, 0.008, 9.801], [-3.06, 1.796, 10.372], [-1.541, 4.426, 10.374], [-0.02, 1.795, 10.38], [-2.868, 1.917, 12.008], [-1.542, 4.201, 12.011], [-0.215, 1.909, 12.023], [-1.544, 2.674, 12.605], [-1.57, 2.642, 14.213], [-2.876, 3.25, 15.423], [-3.955, 1.452, 15.23], [-0.331, 2.439, 15.657], [-2.037, -0.449, 15.452], [-4.226, -1.61, 16.626], [-1.893, 2.204, 16.659], [-0.553, 4.681, 16.484], [-2.948, 0.676, 16.54], [-1.82, -0.15, 18.652], [-4.107, -1.479, 18.696], [-1.802, 2.496, 18.699], [-4.128, 1.213, 18.676], [-1.804, -0.136, 20.82], [-4.106, -1.458, 20.738], [-1.797, 2.537, 20.738], [-4.115, 1.192, 20.812], [-1.034, 1.2, 21.806], [-3.341, -0.132, 21.824], [-1.033, 3.864, 21.827], [-3.341, 2.53, 21.799], [-4.88, -0.136, 22.868], [-2.569, 1.205, 22.832], [-4.874, -2.79, 22.833], [-2.576, -1.47, 22.839], [-2.574, -1.465, 24.992], [-4.885, -2.794, 24.985], [-2.57, 1.197, 24.988], [-4.876, -0.124, 25.053]]}}], "notes_on_the_results": {"notes": ["in its cell the two crystals have mixed, so the interface isn't abrupt: the barrier there is that of the mixed layer found, and not of the contact's own crystal and face, and the interface energy includes the heat of that reaction, as far as this thin cell and short search let it go", "the search could add or remove atoms at the chemical potentials given, as if from a reservoir, and the interface energy includes what that gained; had the two crystals been their only source, with pure elements left over, the same cells would give −1.66 J/m², or less if those elements reacted in turn"]}, "run_times": ["structure search with the learned potential PET-MAD, 2 runs (97 to 229 atoms): 709 to 1,237 s each on 16 vCPUs (AMD EPYC).", "r²SCAN relaxation in our DFT code (97 atoms): 371 s on 16 vCPUs (AMD EPYC).", "r²SCAN single point in our DFT code (97 atoms): 215 s on 16 vCPUs (AMD EPYC)."]}